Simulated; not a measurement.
{"formula": "C5H11NO2S", "space_group": "P2_1", "property": "orbital make-up of the electronic states", "method": {"name": "r²SCAN+rVV10, with Löwdin's projections of the states", "program": "our DFT code", "known_error": "In our tests on 61 crystals, our DFT code and VASP agreed within 0.05 eV on a centre and 1 point on a share nine times in ten, but another choice of orbitals often changes a share by 10 to 60% of itself, and typically moves a centre by 0.1 eV, or by 0.3 for an early metal's d and 0.7 for a metal's p."}, "notes": ["Our DFT code projects the states on free atoms' orbitals, made orthogonal by Löwdin's method, and our own script averages over energy, so counts and shares are approximate.", "A shell's centre is the mean energy of the middle 80% of its filled states, over all its element's atoms, and its marks are the means around their 10% and 90% points. Its count includes its share of the bonds, so a formally empty shell has one too.", "Energies are from the valence-band top, and states are counted down to −12 eV. A shell may have gaps between its marks, so its centre is a mean and needn't be a level. Weight in a distant band can pull a mark far out, and the centre too.", "The shares of the highest filled and the lowest empty state are means over any states that are degenerate with them. Those within 0.3 eV can differ, since a flatter band nearby can outweigh that state.", "The rest of the states lies in shells that aren't named, such as most elements' outer s, or in no orbital, as between the atoms.", "The remaining notes are on the crystal's structure and ground state.", "In a crystal of molecules, the gap in r²SCAN+rVV10 was typically 35 to 45% narrower than by G₀W₀ in our tests."], "caution": "Some of these results are doubtful; see the notes after them.", "values": {"filled_shells": {"C 2p": {"electrons_per_atom": 2.8, "centre_eV": -5.51, "lower_mark_eV": -9.1, "upper_mark_eV": -3.1}, "H 1s": {"electrons_per_atom": 0.6, "centre_eV": -6.06, "lower_mark_eV": -10.1, "upper_mark_eV": -3.0}, "O 2p": {"electrons_per_atom": 4.7, "centre_eV": -3.29, "lower_mark_eV": -7.3, "upper_mark_eV": -1.1}, "N 2p": {"electrons_per_atom": 3.9, "centre_eV": -7.57, "lower_mark_eV": -9.5, "upper_mark_eV": -4.1}, "S 3p": {"electrons_per_atom": 4.0, "centre_eV": -2.18, "lower_mark_eV": -5.9, "upper_mark_eV": -0.1}}, "shares_within_0.3_eV_of_the_valence_band_top_percent": {"S 3p": 85, "H 1s": 8, "C 2p": 5, "O 2p": 1, "the rest": 2}, "shares_within_0.3_eV_of_the_conduction_band_bottom_percent": {"C 2p": 30, "S 3p": 15, "H 1s": 13, "O 2p": 13, "N 2p": 1, "the rest": 27}, "shares_of_the_highest_filled_state_percent": {"S 3p": 84, "H 1s": 8, "C 2p": 6, "O 2p": 1, "the rest": 1}, "shares_of_the_lowest_empty_state_percent": {"C 2p": 24, "S 3p": 22, "H 1s": 14, "O 2p": 7, "the rest": 33}}, "structure": {"cell": {"a": 9.468, "b": 5.145, "c": 14.482, "beta": 101.3}, "sites": [["C", "2a", 0.0086, 0.0106, 0.4145], ["C", "2a", 0.1805, 0.9126, 0.1623], ["C", "2a", 0.1839, 0.8997, 0.8899], ["C", "2a", 0.2263, 0.8463, 0.2668], ["C", "2a", 0.2464, 0.0803, 0.3321], ["C", "2a", 0.3062, 0.0227, 0.1227], ["C", "2a", 0.3272, 0.7847, 0.8767], ["C", "2a", 0.3318, 0.7422, 0.7728], ["C", "2a", 0.3443, 1, 0.7237], ["C", "2a", 0.3886, 0.2825, 0.5716], ["H", "2a", 0.0174, 0.3261, 0.6222], ["H", "2a", 0.0244, 0.6298, 0.1253], ["H", "2a", 0.0893, 0.5956, 0.5695], ["H", "2a", 0.0855, 0.9778, 0.4801], ["H", "2a", 0.0918, 0.0518, 0.1518], ["H", "2a", 0.1122, 0.6983, 0.0391], ["H", "2a", 0.1446, 0.718, 0.2861], ["H", "2a", 0.1958, 0.5157, 0.1283], ["H", "2a", 0.2361, 0.6345, 0.7383], ["H", "2a", 0.2454, 0.113, 0.7178], ["H", "2a", 0.2763, 0.3965, 0.9027], ["H", "2a", 0.2985, 0.0191, 0.4028], ["H", "2a", 0.3147, 0.2282, 0.309], ["H", "2a", 0.2819, 0.3705, 0.5581], ["H", "2a", 0.3265, 0.7326, 0.2774], ["H", "2a", 0.3502, 0.5686, 0.9985], ["H", "2a", 0.4148, 0.9161, 0.9066], ["H", "2a", 0.4267, 0.6239, 0.7698], ["H", "2a", 0.4313, 0.2887, 0.5069], ["H", "2a", 0.4335, 0.1123, 0.7644], ["H", "2a", 0.457, 0.4662, 0.9241], ["H", "2a", 0.4603, 0.3927, 0.6257], ["O", "2a", 0.0993, 0.7553, 0.9227], ["O", "2a", 0.1588, 0.1323, 0.8643], ["O", "2a", 0.3281, 0.2624, 0.1286], ["O", "2a", 0.3835, 0.8591, 0.0898], ["N", "2a", 0.1257, 0.6716, 0.1114], ["N", "2a", 0.3536, 0.5356, 0.9289], ["S", "2a", 0.0803, 0.2439, 0.3427], ["S", "2a", 0.3817, 0.9477, 0.6069]], "relaxed_in": "r²SCAN+rVV10", "starting_structure": "a measured one from the Crystallography Open Database"}, "ground_state": {"method": "r²SCAN+rVV10", "program": "our DFT code", "energy_above_hull_meV_per_atom": 98, "magnetic_order": "none"}, "notes_on_the_results": {"notes": ["What a shell has below the lowest energy that is counted, as in the 2s bands of N, O and F, is left out, so its count can be short. That limit may run through a band here, so the marks and centres of H 1s may depend on it."]}, "run_times": {"this_property": ["Our DFT code, r²SCAN+rVV10 single point with density of states (80 atoms, 45 k-points, 264-point k-mesh for the density of states): 7.9 min on 16 vCPUs (Intel Xeon)."]}}